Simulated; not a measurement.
{"series": "Ir through openings in monolayer GaS", "what_changes": "the opening", "about": "These values are gathered from the members' own records, and the series may have further members that aren't given here. A pair of members is compared in the methods that have both. The methods disagree on it if two put it in opposite orders, each by more than any stated margin, and it's otherwise too close to tell if one is within that margin. Signs are counted likewise. A percentage is null where the mean size is within the margin. Agreement between methods doesn't show that they're right.", "quantities": [{"quantity": "the barrier for one neutral atom to pass through, from where it lands on the upper face (0 where it falls into the opening; a low one can hide a deep trap, as it leaves out the energy to get away), in eV", "methods_and_checks": ["Plane-wave PAW DFT in our DFT code, on a neutral, free-standing sheet. r²SCAN+rVV10 (in TaS₂ and NbS₂, rev-vdW-DF2) relaxed the minima and paths, which the learned potential PET-MAD-S 1.6 proposed, and the other functionals are single points at its structures. The barriers are unchecked, as we found no measured one for a metal's passage through a known opening. Against related measurements, mostly on supported sheets or bulk crystals, r²SCAN+rVV10 missed two of our marks. Taking a top under the free atom's energy plus 0.3 eV as passable, it gave 4 of 5 reported outcomes (3 of them inferred with DFT's help), but not the only one that was blocked, Au at bilayer silica. For K on graphene it gave a binding 46% (0.46 eV) stronger, and a height just over 7% lower, than those on graphite, against marks of 25% and 7%. It met our marks on 6 bond lengths in graphene's holes (1.2% off on average; 4 are EXAFS fits of N-doped carbon powders) and on adatoms' sites and magnetism (5 of 6 right, but not Co's site). The search can miss a lower path or minimum. A second one, with other random starts and twice the effort, moved 5 of 58 random cases' barriers by over 0.1 eV: one down by 0.4 eV (53%), and four up by 8 to 14%. Another learned potential led DFT to a barrier over 0.1 eV lower in 2 of 27 (by 4 to 5%), and to such a deeper minimum in 1 of 28 (by 7% of its binding). Cells about twice as large moved 10 barriers by 0.05 eV on average (1.5% of their mean, but 45% of the smallest), and their binding energies by up to 7%, though the cases that depend most on the k-mesh weren't among them. In 4 cases VASP, on the same structures, differed by up to 0.02 eV in the barrier (at most 8%) and up to 0.13 eV in the binding energy (29% of that one)."], "members": [{"member": "no defect", "note": "A trap lies on the path, out of which the atom has to climb about 1.7 eV in r²SCAN+rVV10, more than the barrier from above.", "r²SCAN+rVV10": 0.38, "HSE06+rVV10": 0.4, "rev-vdW-DF2": 0.41, "RPBE": 0.56}, {"member": "one S vacancy in the upper face", "note": "A trap lies on the path, out of which the atom has to climb about 6.1 eV in r²SCAN+rVV10, more than the barrier from above. On the way from below the atom meets a trap, out of which it has to climb about 1.7 eV in r²SCAN+rVV10, more than the barrier from that side. The highest hop stays outside the sheet, on one face, so the crossing itself is easier than the barrier.", "r²SCAN+rVV10": 4.26, "HSE06+rVV10": 3.98, "rev-vdW-DF2": 3.63, "RPBE": 3.47}], "agreement": {"margin": 0.1, "all methods": {"on_each_member's_sign": {"agree": 2, "disagree": 0}, "on_each_pair's_order": {"agree": 1, "disagree": 0}}, "HSE06+rVV10 against r²SCAN+rVV10": {"on_each_member's_sign": {"agree": 2, "disagree": 0}, "on_each_pair's_order": {"agree": 1, "disagree": 0}, "mean_difference": -0.13, "mean_absolute_difference_as_percent_of_the_mean_size": 6.5, "mean_absolute_difference_in_changes_between_members_as_percent_of_their_mean_size": 7.7}, "rev-vdW-DF2 against r²SCAN+rVV10": {"on_each_member's_sign": {"agree": 2, "disagree": 0}, "on_each_pair's_order": {"agree": 1, "disagree": 0}, "mean_difference": -0.3, "mean_absolute_difference_as_percent_of_the_mean_size": 14.2, "mean_absolute_difference_in_changes_between_members_as_percent_of_their_mean_size": 17.0}, "RPBE against r²SCAN+rVV10": {"on_each_member's_sign": {"agree": 2, "disagree": 0}, "on_each_pair's_order": {"agree": 1, "disagree": 0}, "mean_difference": -0.305, "mean_absolute_difference_as_percent_of_the_mean_size": 20.9, "mean_absolute_difference_in_changes_between_members_as_percent_of_their_mean_size": 25.0}}}, {"quantity": "the atom's binding energy in the deepest minimum that was found at the opening with the sheet's atoms in their places, from the free atom (positive where it binds), in eV", "methods_and_checks": ["Plane-wave PAW DFT in our DFT code, on a neutral, free-standing sheet. r²SCAN+rVV10 (in TaS₂ and NbS₂, rev-vdW-DF2) relaxed the minima and paths, which the learned potential PET-MAD-S 1.6 proposed, and the other functionals are single points at its structures. The barriers are unchecked, as we found no measured one for a metal's passage through a known opening. Against related measurements, mostly on supported sheets or bulk crystals, r²SCAN+rVV10 missed two of our marks. Taking a top under the free atom's energy plus 0.3 eV as passable, it gave 4 of 5 reported outcomes (3 of them inferred with DFT's help), but not the only one that was blocked, Au at bilayer silica. For K on graphene it gave a binding 46% (0.46 eV) stronger, and a height just over 7% lower, than those on graphite, against marks of 25% and 7%. It met our marks on 6 bond lengths in graphene's holes (1.2% off on average; 4 are EXAFS fits of N-doped carbon powders) and on adatoms' sites and magnetism (5 of 6 right, but not Co's site). The search can miss a lower path or minimum. A second one, with other random starts and twice the effort, moved 5 of 58 random cases' barriers by over 0.1 eV: one down by 0.4 eV (53%), and four up by 8 to 14%. Another learned potential led DFT to a barrier over 0.1 eV lower in 2 of 27 (by 4 to 5%), and to such a deeper minimum in 1 of 28 (by 7% of its binding). Cells about twice as large moved 10 barriers by 0.05 eV on average (1.5% of their mean, but 45% of the smallest), and their binding energies by up to 7%, though the cases that depend most on the k-mesh weren't among them. In 4 cases VASP, on the same structures, differed by up to 0.02 eV in the barrier (at most 8%) and up to 0.13 eV in the binding energy (29% of that one)."], "members": [{"member": "no defect", "r²SCAN+rVV10": 5.62, "HSE06+rVV10": 5.52, "rev-vdW-DF2": 5.77, "RPBE": 4.89}, {"member": "one S vacancy in the upper face", "r²SCAN+rVV10": 7.74, "HSE06+rVV10": 7.66, "rev-vdW-DF2": 7.61, "RPBE": 6.71}], "agreement": {"margin": 0.1, "all methods": {"on_each_member's_sign": {"agree": 2, "disagree": 0}, "on_each_pair's_order": {"agree": 1, "disagree": 0}}, "HSE06+rVV10 against r²SCAN+rVV10": {"on_each_member's_sign": {"agree": 2, "disagree": 0}, "on_each_pair's_order": {"agree": 1, "disagree": 0}, "mean_difference": -0.09, "mean_absolute_difference_as_percent_of_the_mean_size": 1.3, "mean_absolute_difference_in_changes_between_members_as_percent_of_their_mean_size": 0.9}, "rev-vdW-DF2 against r²SCAN+rVV10": {"on_each_member's_sign": {"agree": 2, "disagree": 0}, "on_each_pair's_order": {"agree": 1, "disagree": 0}, "mean_difference": 0.01, "mean_absolute_difference_as_percent_of_the_mean_size": 2.1, "mean_absolute_difference_in_changes_between_members_as_percent_of_their_mean_size": 13.2}, "RPBE against r²SCAN+rVV10": {"on_each_member's_sign": {"agree": 2, "disagree": 0}, "on_each_pair's_order": {"agree": 1, "disagree": 0}, "mean_difference": -0.88, "mean_absolute_difference_as_percent_of_the_mean_size": 13.2, "mean_absolute_difference_in_changes_between_members_as_percent_of_their_mean_size": 14.2}}}]}